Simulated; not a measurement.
{"formula": "ScNbO4", "space_group": "P2/c", "property": "point defect", "of": {"defect": "Nb on Sc's site"}, "method": {"name": "HSE06 supercell at one k-point, with the atoms relaxed from where r²SCAN left them after a search in PBEsol, and corrected for its size", "program": "VASP 6.6.1, with our DFT code for the band gap and the permittivities, and pydefect 0.10.1 for the correction", "known_error": "This sort of defect wasn't checked systematically, but donors' levels deeper than 0.1 eV were 0.3 eV from measured ones on average, and anion vacancies' 0.5 eV; those tests had no relaxation in the hybrid."}, "notes": ["Charges from +2 to −2 were calculated, in a supercell of 96 atoms whose images lie 11.2 Å apart. There, at one mean-value k-point, away from Γ, VASP relaxed 31 defect structures with PBEsol, and then, with r²SCAN, the best at each charge that the defect held. A relaxation stops, often at its first step in the second functional, once it is predicted to gain under 4 meV more in the first or 8 meV in the second, and that gain is counted. One that runs out of steps may have up to 50 meV left. The size correction (after Kumagai and Oba) uses a static permittivity of 19 to 32 by axis.", "Where Nb has a partly filled d or f shell, its levels are less sure, since its starting structures and spins come from semilocal functionals, and a hybrid too can misplace such a shell.", "Each charge's spin was chosen at a k-point that splits degenerate levels, and in PBEsol unless another came close there, so a higher one may be the true one. Only the nearest neighbours are listed, so longer bonds may be left out.", "The remaining notes are on the crystal's structure and ground state.", "In a wide-gap oxide of Ti, V, Nb, Ta, Mo or W, the gap in r²SCAN is typically 0 to 15% below the measured edge of absorption, by our tests."], "caution": "Some of these results are doubtful; see the notes after them.", "structure": {"cell": {"a": 4.821, "b": 5.689, "c": 5.093, "beta": 91.08}, "sites": [["Sc", "2e", 0, 0.1824, 0.25], ["Nb", "2f", 0.5, 0.6838, 0.25], ["O", "4g", 0.236, 0.1144, 0.5928], ["O", "4g", 0.2815, 0.3937, 0.0621]], "relaxed_in": "r²SCAN", "starting_structure": "a calculated one from the Materials Project"}, "values": {"host_band_gap_eV": 5.21, "stable_charges": [2, 1, 0, -1], "transition_levels": [{"charges": "+2/+1", "above_valence_band_eV": 3.76, "below_conduction_band_eV": 1.44}, {"charges": "+1/0", "above_valence_band_eV": 4.26, "below_conduction_band_eV": 0.95}, {"charges": "0/-1", "above_valence_band_eV": 4.71, "below_conduction_band_eV": 0.5}], "capture_of_a_carrier": {"charge_before": 1, "captures": "hole", "zero_phonon_line_eV": 3.76, "relaxation_energy_eV": 0.9, "mean_phonon_energy_meV": 89, "huang_rhys_factor": 10.1, "classical_barrier_to_nonradiative_capture_eV": 2.27, "emission_peak_if_radiative_eV": 2.86, "emission_width_at_300_K_eV": 0.69}}, "ground_state": {"method": "r²SCAN", "program": "our DFT code", "energy_above_hull_meV_per_atom": 0, "magnetic_order": "none"}, "notes_on_the_results": {"notes": ["VASP then relaxed the perfect cell and five of the defect's structures in HSE06, on the same lattice. The perfect cell's atoms moved by up to 0.02 Å, which gained 0.12 eV, and the defect's structures were given the same moves beforehand. The valence-band top is the perfect cell's highest level, moved by r²SCAN's step from its k-point to the true top. The gap of 5.21 eV is HSE06's by our DFT code on r²SCAN's structure, plus the 0.08 eV by which relaxing widened it at the cell's k-point.", "With r²SCAN, VASP also ran the states that are stable or nearly so in a larger supercell, of 240 atoms whose images lie 15.4 Å apart, but at a charge of −2, a filled level lies too near an empty one there to be sure that it holds its electrons. So they all keep the first cell's energies, of which that state's is less sure than usual.", "As the Fermi level rises through the gap, the defect's charge goes from +2 to +1, then 0, then −1. (+2/+1) lies 3.76 eV above the valence-band top and 1.44 eV below the conduction-band bottom. (+1/0) lies 4.26 eV above the valence-band top and 0.95 eV below the conduction-band bottom. (0/−1) lies 4.71 eV above the valence-band top and 0.50 eV below the conduction-band bottom.", "Counting from the valence-band top, the study from r²SCAN's energies, in HSE06's gap of 5.13 eV on r²SCAN's structure, has (+2/+1) at 3.86 eV; (+1/0) at 4.20 eV; (0/−1) at 4.59 eV.", "At a charge of +2, it has 6 O at 1.90 to 2.14 Å, where Sc had 6 O at 2.07 to 2.20 Å. At a charge of +1, with one unpaired electron and 81% of the atoms' spin on one Nb, it has 6 O at 1.98 to 2.14 Å, where Sc had 6 O at 2.07 to 2.20 Å. At a charge of 0, with two unpaired electrons and 77% of the atoms' spin on one Nb, it has 6 O at 2.08 to 2.15 Å, where Sc had 6 O at 2.07 to 2.20 Å. At a charge of −1, with three unpaired electrons and 79% of the atoms' spin on two Nb, it has 6 O at 2.04 to 2.15 Å, where Sc had 6 O at 2.07 to 2.20 Å.", "The defect's own relaxation in HSE06 gained 0.02 eV at +2, 0.02 eV at +1, 0.09 eV at 0, 0.25 eV at −1 and 0.30 eV at −2.", "At a charge of +1 the defect can capture a hole from the valence-band top, which frees 3.76 eV. The atoms then move, by 1.3 amu^½ Å in mass-weighted distance, and give 0.90 eV to phonons, so the emission peaks at 2.86 eV. Of that relaxation, 0.32 eV is the correction for the cell's size, mostly for the ions' polarisation beyond it. The motion and its forces are only those within the cell. By the forces that set off that motion, the phonons' mean energy is 89 meV, and so the Huang–Rhys factor is 10. That makes the band 0.67 eV wide at half its height in the cold, and 0.69 eV at 300 K. The two states' parabolas cross 2.3 eV up, which is the classical barrier to capture without light. Any error in HSE06's gap passes into these energies. Stiff modes rule the phonons' mean energy, so the Huang–Rhys factor is a lower bound. This isn't the light of a transition within Nb's own d or f shells, which wasn't calculated. In our one test, HSE06 put the emission of C in GaN 0.6 eV too low.", "In the study in r²SCAN, the last electron at a charge of −1 is bound hardly more deeply, if at all, than one that traps itself in the perfect crystal, which gains 0.40 eV with its self-interaction avoided. So it may belong or pass to the host, and that charge may not be stable. In such a compound of Nb, HSE06's gap may be too wide as well as too narrow, and the levels' depths err with it."]}, "run_times": {"this_property": ["Our DFT code, r²SCAN single point (12 atoms, 72 k-points): 7 s on 4 vCPUs (AMD EPYC).", "Our DFT code, HSE06 single point with band energies (12 atoms, 40 k-points, bands at 12 k-points): 70 s on 16 vCPUs (AMD EPYC).", "Our DFT code, r²SCAN single point with band energies (12 atoms, 144 k-points, bands at 4 k-points): 11 s on 4 vCPUs (AMD EPYC).", "Our DFT code, r²SCAN DFPT Γ-point phonons, permittivity and Born charges with their ground state (12 atoms, 72 k-points, further k-points of its own for the field's response): 17 s on 16 vCPUs (AMD EPYC).", "pydefect, finite-size charge corrections, 36 runs: 2 to 4 s each on 4 vCPUs, summing to 89 s.", "Its runs, timed or not, include those on the perfect crystal, and the semilocal search for the defect's structures."]}}